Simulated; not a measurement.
{"formula": "Cd2SnSiP4", "space_group": "I-4", "property": "band gap", "method": {"name": "HSE06, without phonons or spin–orbit coupling, but for the values that name the coupling", "program": "dft", "known_error": "In our tests on 150 semiconductors to which it gave 1 to 4 eV, HSE06 missed the measured gap by 0.3 eV on average, and was up to about 1 eV too narrow in ionic ones."}, "notes": ["The change that spin–orbit coupling makes to the gap is from HSE06 made self-consistent with it."], "values": {"band_gap_eV": 1.96, "gap_type": "direct", "valence_top_at": "Γ", "conduction_bottom_at": "Γ", "least_direct_gap_eV": 1.96, "band_gap_with_spin_orbit_eV": 1.95, "least_direct_gap_with_spin_orbit_eV": 1.95}, "structure": {"cell": {"a": 5.811, "c": 11.048}, "sites": [["Cd", "2a", 0, 0, 0], ["Cd", "2c", 0, 0.5, 0.25], ["Sn", "2b", 0, 0, 0.5], ["Si", "2d", 0, 0.5, 0.75], ["P", "8g", 0.2229, 0.2711, 0.6338]], "relaxed_in": "r²SCAN", "starting_structure": "a calculated one, made by putting other elements into a structure from the Materials Project or the Crystallography Open Database and relaxing it with the learned potential PET-OMat"}, "ground_state": {"method": "r²SCAN", "program": "dft", "energy_above_hull_meV_per_atom": 4, "band_gap_eV": 1.58, "band_gap_with_spin_orbit_eV": 1.57, "magnetic_order": "none"}, "run_times": {"this_property": ["HSE06 single point with band energies (8 atoms, 4×4×4 k-mesh, bands at 2 k-points): 24 s on 16 vCPUs (AMD EPYC).", "HSE06 single point (8 atoms, 16 k-points): 7 s on 16 vCPUs (AMD EPYC).", "HSE06+SOC single point (8 atoms, 16 k-points): 62 s on 16 vCPUs (AMD EPYC).", "Together these used 25 vCPU-minutes."]}}